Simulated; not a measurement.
{"formula": "YFe4Si6", "space_group": "I-42m", "property": "plasma frequency and Fermi velocity", "method": {"name": "r²SCAN", "program": "The DFT code and BoltzTraP2 26.3.1", "known_error": "In our tests on 28 metals, its plasma frequencies missed the measured ones by 13% in the median and were mostly too high, most of all in the magnets Fe and FeSn, at 1.7 and 2.6 times the measured."}, "notes": ["BoltzTraP2 interpolated the bands from 310 irreducible k-points. The sums over the Fermi surface are at 300 K, without spin–orbit coupling, averaged over magnetic domains. The plasma frequency is Drude's, unscreened. All electrons are taken to have one mean free path λ, which isn't calculated. Correlations that make electrons heavier are left out.", "These are the figures of the magnetic order that is given, and can change much with that order.", "The remaining notes are on the crystal's structure and ground state.", "r²SCAN puts the magnetic metals Cr, Fe and Co too low in energy beside many of their compounds, so one that has been made can seem unstable, most of all where that element is among its competing phases.", "r²SCAN can give a metal moments that are too large, or that the real one lacks, and can choose the wrong order."], "caution": "Some of these results are doubtful; see the notes after them.", "values": {"plasma_frequency_eV": 0.19, "rms_fermi_velocity_1e5_m_per_s": 0.99, "resistivity_times_mean_free_path_1e-16_ohm_m2": null, "lowest_plasma_frequency_eV": 0.18, "highest_plasma_frequency_eV": 0.2, "resistivity_times_mean_free_path_along_best_axis_1e-16_ohm_m2": null, "resistivity_times_mean_free_path_along_worst_axis_1e-16_ohm_m2": null}, "structure": {"cell": {"a": 6.013, "c": 8.356}, "sites": [["Y", "2a", 0, 0, 0], ["Fe", "8i", 0.1612, 0.1612, 0.4106], ["Si", "4c", 0, 0.5, 0], ["Si", "8i", 0.1871, 0.1871, 0.6987]], "relaxed_in": "r²SCAN", "starting_structure": "a calculated one from the Open Quantum Materials Database"}, "ground_state": {"method": "r²SCAN", "program": "dft", "energy_above_hull_meV_per_atom": 115, "magnetic_order": "antiferromagnetic"}, "notes_on_the_results": {"notes": ["The plasma frequency is 0.20 eV in the ab plane and 0.18 along c, with a root mean square of 0.19. On their own k-mesh, these sums have 0.020 states per eV and atom at the Fermi level.", "The resistivity times λ is 1400 × 10⁻¹⁶ Ω m² in the ab plane and 1600 along c, with a harmonic mean of 1400. A product of over 999 isn't given as a value, since it is only rough, and the k-mesh's noise can make it far too low.", "A plasma frequency under 0.2 eV may be mostly the k-mesh's noise.", "In this method it has few carriers, whose number rests on a slight overlap of the bands, so these figures are only rough.", "The remaining notes are on the crystal's structure and ground state.", "In its magnetic order, a distortion shifts atoms by up to 0.03 Å, which is averaged out in the structure that is given."]}, "run_times": {"this_property": ["r²SCAN single point with band energies, 5 runs (22 atoms, 300 k-points, spin-polarised): from 57 s (bands at 55 k-points) to 2.9 min (bands at 320 k-points) on 16 vCPUs (AMD EPYC), summing to 9.6 min.", "BoltzTraP2, band interpolation and Boltzmann transport, 3 runs (22 atoms, 12 bands): from 3 s (55 irreducible k-points) to 4 s (310 irreducible k-points) on 4 vCPUs (AMD EPYC), summing to 11 s.", "Together these used 2.6 vCPU-hours."]}}